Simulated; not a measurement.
{"formula": "CaV2O6", "space_group": "C2/m", "property": "barrier to an ion's migration", "of": {"ion": "Ca", "charge": 2, "mechanism": "interstitial", "path": "the easiest that leads in all three directions"}, "method": {"name": "r²SCAN in a supercell, on paths from nudged elastic bands in the learned potential PET-MAD", "program": "The DFT code, with UPET 0.3.1 and ASE 3.30 for the paths", "known_error": "For insulators' own interstitials we have compared only four barriers with measurements, and plain r²SCAN was 0.2 to 0.4 eV too low for F in three fluorites, and 0.06 for Ag in AgBr."}, "notes": ["The barrier is the least energy, above the lowest form of one isolated interstitial, at which the hops that were found join into one network in three directions. The energy to make the interstitial, its binding to other defects, and zero-point motion are left out.", "The supercell has 54 atoms and repeats every 8.8 Å, with the crystal's lattice held. The interstitial is made by adding Ca²⁺, against a uniform background charge, so no polaron goes with it.", "The potential's own figures and the hops' lengths come from structures that the learned potential PET-MAD relaxed and DFT didn't. The potential was trained on r²SCAN, and has no notion of charge.", "Within one search, any second potential only recalculates the energies, with no atom moved, and its figures aren't given here.", "The search follows a limited number of forms and hops, and can miss a lower path.", "Fixed settings of the search for hops, unless a run says otherwise: BFGS relaxes the defect's forms to 0.015 eV/Å or for 150 steps, whichever comes first. Each hop is first relaxed halfway along, in up to 5 of the roomiest ways past the atoms in between. Only hops that may bear on a barrier, and a few more, get a band, by one of those ways. Another way gets one only if its middle lies below that band's top, so a lower way can be missed. A band starts with 5 to 9 images between its ends, and has springs of 1 eV/Å² and the improved tangent. FIRE moves it to 0.3 eV/Å or for 25 steps, and then, with its top image climbing and looser limits for the others, to 0.04 eV/Å or for 80 steps. A band that passes a resting place is split there. A top image that hasn't settled is then moved on its own, by BFGS. A hop is given up if its ends relax to other places, if over 0.12 eV/Å is left on its top image, or if an atom jumps over 2.2 Å between images. In a larger cell BFGS relaxes each form and saddle to 0.01 eV/Å or for 110 steps, with a saddle kept from moving along its unstable mode, or along its band if none is found. It counts as lost there if its fastest atom's distance to one of its 4 nearest neighbours changes by over 0.3 Å. Any band still running 120 minutes into the search is stopped, and so is any relaxation at 180 minutes.", "Fixed settings of the denser bands in PET-MAD: up to 12 hops that still have no saddle, and may decide the easiest path or the barrier that was asked for, get such bands from two starts, and keep the lower. Those have 7 to 35 images between their ends, whatever number the run has set, and springs of 5 eV/Å². FIRE moves them whole for up to 250 steps, and only then do their top images climb, by BFGS. They are given up 220 minutes into the search, and in this potential the search's other two limits on time are 180 minutes longer than usual.", "Fixed settings of DFT's correction of a hop: it takes up to 10 quasi-Newton steps, which start from the potential's force constants and move no atom over 0.2 Å. They end once the next is predicted to change the energy by under 0.02 eV, or 0.06 after the last that is allowed, and that change is added. A saddle whose first forces reach 0.15 eV/Å (rms) is also tested by a step off it, if any step is left.", "The remaining notes are on the crystal's structure and ground state.", "A crystal with this formula and space group has been made, but this one began from another, predicted structure, and needn't have the same arrangement of atoms.", "In our tests on thirteen oxides of pentavalent V, the gap in r²SCAN was from 13% narrower than the measured one to 30% wider, and more often wider."], "caution": "Some of these results are doubtful; see the notes after them.", "values": {"barrier_in_all_three_directions_eV": 0.97, "hops_calculated_in_DFT": [{"between": "form A and form A", "length_Å": 2.02, "saddle_above_the_lowest_form_eV": 0.82}, {"between": "form A and form A", "atoms_move_by_Å": [2.48, 2.48], "saddle_above_the_lowest_form_eV": 0.94}, {"between": "form A and form B", "length_Å": 2.7, "direction": "in the ac plane", "saddle_above_the_lowest_form_eV": 0.97}], "energy_above_the_lowest_form_eV": {"form A": 0.0, "form B": 0.44}, "neighbours_of_the_moving_ion": {"at_the_limiting_saddle": "5 O at 2.16 to 2.39 Å and 2 V at 2.77 Å", "nearest_other_atom_there": "O at 2.94 Å", "nearest_O_there_had_they_not_moved": "2.01 to 2.52 Å"}, "by_the_learned_potential_alone": {"barrier_in_all_three_directions_without_size_correction_eV": null, "energies_along_the_limiting_hop_without_size_correction_eV": [0.01, 0.34, 0.93, 0.75, 0.64, 0.51, 0.23], "limiting_hop_bows_by_Å": 0.7}}, "structure": {"cell": {"a": 9.358, "b": 3.579, "c": 7.126, "beta": 111.8}, "sites": [["Ca", "2a", 0, 0, 0], ["V", "4i", 0.1883, 0, 0.6384], ["O", "4i", 0.0308, 0, 0.6928], ["O", "4i", 0.3026, 0, 0.4349], ["O", "4i", 0.3318, 0, 0.8645]], "relaxed_in": "r²SCAN", "starting_structure": "a calculated one from the Alexandria database"}, "ground_state": {"method": "r²SCAN", "program": "dft", "energy_above_hull_meV_per_atom": 7, "magnetic_order": "none"}, "notes_on_the_results": {"notes": ["As the potential relaxes it in this supercell, without DFT, the interstitial can rest in several forms. Form A is at (0.78, 0.50, 0.07), with 7 O at 2.15 to 2.51 Å and 3 V at 2.76 to 2.90 Å. Form B, which is 0.23 eV higher, is at (0.02, 0.50, 0.43), with 7 O at 2.19 to 2.42 Å and 5 V at 2.88 to 3.02 Å.", "The path also needs 1 other kind of hop, with a lower saddle, which this calculation left to the potential.", "The barrier isn't corrected for the strain between the defect and its periodic copies, which is often worth 0.1 eV. The potential's correction, from a cell of 324 atoms (14.2 Å), wasn't applied, since the potential misses r²SCAN's energy for a form or saddle here by over 0.2 eV. The potential's own barrier is about the same in both cells, at 0.93 and 0.93 eV.", "On the potential's interstitial and saddle, r²SCAN found forces of 0.38 eV/Å (rms). Relaxing them in r²SCAN moved atoms by up to 0.05 Å. That took 1 step for the interstitial and 1 step for the saddle.", "Of 26 candidate hops, the potential has a finished band for 17. With no correction for the cell's size, it has the limiting hop's top at 0.93 eV. The lowest hops that this calculation left to the potential are one from form B to form B, of 1.25 Å in the ac plane, with its top at 0.49 eV; one from form B to form B, of 3.58 Å along b, at 3.07 eV. Those with no finished band include one from form A to form B, in which 2 atoms move, by 3.47 and 2.48 Å, whose roughly relaxed middle lies at 1.34 eV.", "The easiest path, which crosses the crystal along b, takes 0.82 eV, by a calculation that rests partly on structures which only the potential relaxed.", "The potential's own barrier has no value, since the interstitial's forms shift against each other by 0.39 eV between supercells of 54 and 324 atoms. Taken as they stand, its energies give 0.93 eV in this supercell.", "The remaining notes are on the crystal's structure and ground state.", "The crystal lies 7 meV per atom above another structure of this formula, one from the Materials Project in space group C2/m too but 14% larger in volume."]}, "run_times": {"this_property": ["The learned potential PET-MAD, relaxations and nudged elastic bands for an interstitial's hops, then single points of the smaller cell in PET-OMat (55 atoms, at least 17 paths, minima and saddles relaxed again with 325 atoms): 1.7 h on 16 vCPUs (AMD EPYC).", "The learned potential PET-MAD, finite-difference Hessian to precondition DFT's steps, 5 runs (55 atoms): 41 to 46 s each on 4 vCPUs (AMD EPYC), summing to 3.7 min.", "r²SCAN single point, 13 runs (55 atoms, 1 k-point, charged cell): 14 to 25 s each on 4 vCPUs (Intel Xeon), summing to 4.3 min.", "Together these used 28 vCPU-hours."]}}